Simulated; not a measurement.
{"formula": "Zn2PI", "space_group": "I-42d", "property": "effective masses", "method": {"name": "r²SCAN+rVV10 without spin–orbit coupling or phonons, as the bare bands' conductivity masses, averaged over each edge's carriers at 300 K", "program": "The DFT code and BoltzTraP2 26.3.1", "known_error": "In our tests against HSE06 with spin–orbit coupling, r²SCAN's mean masses were 8% off for the electrons of 12 semiconductors and 13% off for the holes of nine, which were mostly too light."}, "notes": ["A carrier's mass is the harmonic mean over directions.", "The distance to the next band is the least at one k-point, among the states within 0.1 eV of the edge.", "Spin–orbit coupling on its heavy atoms can change the masses markedly.", "Spin–orbit coupling splits a degenerate valence top, and can make the holes' density-of-states mass lighter.", "The remaining notes are on the crystal's structure and ground state.", "The gap in r²SCAN+rVV10 is typically 20 to 30% too narrow, by our tests.", "With spin–orbit coupling a gap in r²SCAN+rVV10 is usually too narrow, so it needn't be nearer the real one than the gap without."], "values": {"electron_mass_mₑ": 0.19, "electron_masses_by_direction_mₑ": {"in the ab plane": 0.18, "along c": 0.22}, "electron_density_of_states_mass_mₑ": 0.19, "effective_density_of_conduction_states_at_300_K_per_cm3": 2e+18, "conduction_bottom_at": "Γ", "distance_to_the_next_conduction_band_eV": 0.04, "hole_mass_mₑ": 0.6, "hole_masses_by_direction_mₑ": {"in the ab plane": 0.56, "along c": 0.73}, "hole_density_of_states_mass_mₑ": 1.5, "effective_density_of_valence_states_at_300_K_per_cm3": 4.7e+19, "valence_top_at": "Γ", "distance_to_the_next_valence_band_eV": 0.0}, "structure": {"cell": {"a": 5.904, "c": 11.578}, "sites": [["Zn", "8d", 0.1627, 0.25, 0.125], ["P", "4a", 0, 0, 0], ["I", "4b", 0, 0, 0.5]], "relaxed_in": "r²SCAN+rVV10", "starting_structure": "a calculated one from the Open Quantum Materials Database"}, "ground_state": {"method": "r²SCAN+rVV10", "program": "dft", "energy_above_hull_meV_per_atom": 0, "magnetic_order": "none"}, "notes_on_the_results": {"notes": ["Two bands meet at the valence top, to within 5 meV."]}, "run_times": {"this_property": ["r²SCAN+rVV10 single point with band energies (8 atoms, 75 k-points, bands at 30 k-points): 17 s on 4 vCPUs (Intel Xeon).", "r²SCAN+rVV10 single point with band energies, 5 runs (8 atoms, 75 k-points): from 7 s (bands at 149 k-points) to 36 s (bands at 320 k-points) on 16 vCPUs, summing to 84 s.", "BoltzTraP2, band interpolation and Boltzmann transport (8 atoms, 6 bands, 653 irreducible k-points): 21 s on 4 vCPUs (AMD EPYC).", "Together these used 25 vCPU-minutes."]}}